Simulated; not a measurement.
{"formula": "Mn2SnS4", "space_group": "Cmmm", "property": "magnetocrystalline anisotropy and orbital moments", "method": {"name": "r²SCAN with spin–orbit coupling, in the projected form, by second variation, without the spins' canting", "program": "dft", "known_error": "On insulators with first-row d³ or high-spin d⁵ ions in our tests, it missed the measured anisotropy by up to 0.35 meV per magnetic atom. On eight of those in the DFT code, second variation missed by up to 0.13 meV, which was half of that crystal's measured value, and gave the wrong sign for one with a tiny anisotropy. r²SCAN has no unique form for spins that can tilt. On 60 random magnets with small cells, in the DFT code but with older PAW data and coarser k-meshes, the spin–orbit part in its multicollinear form, which we trust less, differed from the projected form's by a median of 21%, and had the other sign for 6."}, "notes": ["The anisotropy is for 0 K, and includes the dipolar energy. We haven't tested the orbital moments against measurements.", "The remaining notes are on the crystal's structure and ground state.", "r²SCAN can choose the wrong magnetic order, or give one to a crystal that really has none."], "caution": "Some of these results are doubtful; see the notes after them.", "structure": {"cell": {"a": 7.362, "b": 10.432, "c": 3.666}, "sites": [["Mn", "4e", 0.25, 0.25, 0], ["Sn", "2c", 0.5, 0, 0.5], ["S", "4g", 0.2564, 0, 0], ["S", "4j", 0, 0.2559, 0.5]], "relaxed_in": "r²SCAN", "starting_structure": "a calculated one from the Materials Project"}, "values": {"anisotropy_constant_MJ_per_m3": 0.0008, "anisotropy_energy_meV_per_magnetic_atom": 0.0003, "hard_axis": "a", "direction_is_clear_of_the_known_error": false, "orbital_moments_μB": {"spins along b": {"Mn": 0.006}, "spins along c": {"Mn": 0.005}}}, "ground_state": {"method": "r²SCAN", "program": "dft", "energy_above_hull_meV_per_atom": 19, "magnetic_order": "antiferromagnetic"}, "notes_on_the_results": {"notes": ["In the calculated order, spins are parallel out to 3.67 Å, and opposed in all of the Mn–Mn pairs at 3.68 Å and in all at 5.20 Å. The real crystal's pattern can be another.", "Spin–orbit coupling is added to the collinear state by second variation. In r²SCAN the spin moments within atomic spheres are Mn ±4.33 μB. Without spin–orbit coupling, and on a rough k-mesh, the gap is about 0.6 eV.", "The easiest direction comes out as b. Spins along c cost 0.0003 meV per magnetic atom more, and along a, the hardest, 0.1238. The barrier between the first two is K = 0.0008 MJ/m³, to within about 0.0004 from the k-points and their smearing. K is less than semilocal functionals usually miss by in an insulator, so which direction is easier isn't settled.", "In meV per magnetic atom, the energy along c less that along b is made of +0.056 from spin–orbit coupling in second variation and −0.055 from the dipolar fields between the atoms (without a sample's shape). Half the change in each element's spin–orbit energy is Mn +0.032, Sn +0.000, S +0.023. That splits what two elements cause together equally between them, and would add up to the first part if second order were exact.", "Orbital moments are means over a site's atoms, projected on orthogonalised (Löwdin) atomic orbitals, in second variation, and positive where parallel to the atom's spin.", "The dipolar part is summed over the spin density of the run without spin–orbit coupling. It leaves out each atom's field on itself, taking an atom to be all the points that lie nearest to it.", "In its projected form, r²SCAN sees the spin density only along the direction that is being tested, so a tilt of the spins away from that direction has no exchange field. Symmetry lets the spins cant when they lie along some of these directions. The projected form leaves out the energy of that canting, which can exceed the whole anisotropy, and reverse its sign. Second variation in the multicollinear form, which includes canting but can also give an ion a false anisotropy, above all one of spin ½, would make the whole energy along c less that along b +0.0068 meV per magnetic atom, in place of +0.0003.", "The finest k-mesh has 1,024 points, with a smearing of 0.05 eV. The directions are compared by their free energies at that smearing. The PAW data and the cutoff, of 528 eV, are the defaults of the DFT code.", "The remaining notes are on the crystal's structure and ground state.", "Without a U, the gap in r²SCAN of a compound with moments on an open d shell can be several times too narrow."]}, "run_times": {"this_property": ["r²SCAN single point (7 atoms, 128 k-points, spin-polarised): 33 s on 4 vCPUs (Intel Xeon).", "NumPy and SciPy, dipolar sum over the spin density: 8 s on 4 vCPUs (Intel Xeon).", "r²SCAN single point with force-theorem magnetic anisotropy, continued from the converged state, 2 runs (7 atoms, 128 k-points, 1,024-point k-mesh for the non-self-consistent bands, spin-polarised): 4.4 to 5.6 min each on 4 vCPUs (Intel Xeon).", "Together these used 43 vCPU-minutes."]}}